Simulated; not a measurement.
{"formula": "GeTaF7", "space_group": "P2_1", "property": "piezoelectric response", "method": {"name": "r²SCAN+rVV10, from the Berry phases and stresses of strained cells, the Born charges and the vibrations at Γ, at 0 K, with the response to a field in r²SCAN", "program": "dft", "known_error": "In our tests of r²SCAN on three crystals like wurtzite, d₃₃ was 2 to 20% from the measured one, and a soft crystal's coefficients, or those whose electrons' and atoms' parts largely cancel, can be much further off."}, "notes": ["The coefficients are the independent ones of one domain, in Voigt's notation, with x along a and y in the plane of a and b. e is for a held strain, and d for a free crystal. Both change sign in the inverted crystal.", "The values leave out spin–orbit coupling.", "The remaining notes are on the crystal's structure and ground state.", "The gap of a halide in r²SCAN+rVV10 is typically 25 to 35% too narrow, by our tests."], "structure": {"cell": {"a": 4.871, "b": 7.359, "c": 6.556, "beta": 93.13}, "sites": [["Ge", "2a", 0.0981, 0, 0.1735], ["Ta", "2a", 0.4568, 0.4606, 0.2991], ["F", "2a", 0.1553, 0.4478, 0.4634], ["F", "2a", 0.1969, 0.6088, 0.137], ["F", "2a", 0.2188, 0.2554, 0.1529], ["F", "2a", 0.306, 0.7593, 0.6815], ["F", "2a", 0.3282, 0.1691, 0.6996], ["F", "2a", 0.3783, 0.9759, 0.403], ["F", "2a", 0.3959, 0.9479, -0.0052]], "relaxed_in": "r²SCAN+rVV10", "starting_structure": "a guess, made by putting other elements into another crystal's structure, and relaxing or resizing it with learned potentials"}, "values": {"largest_longitudinal_e_C_per_m2": null, "largest_longitudinal_d_pC_per_N": null, "largest_shear_d_pC_per_N": null, "size_of_hydrostatic_d_pC_per_N": null, "largest_longitudinal_g_mV_m_per_N": null, "largest_thickness_coupling_k2_percent": null, "largest_shear_thickness_coupling_k2_percent": null, "largest_clamped_film_e31f_C_per_m2": null, "largest_harvesting_figure_GPa": null, "e_C_per_m2": null, "d_pC_per_N": null}, "ground_state": {"method": "r²SCAN+rVV10", "program": "dft", "energy_above_hull_meV_per_atom": 0, "magnetic_order": "none"}, "notes_on_the_results": {"notes": ["No reliable coefficients were found. With the atoms free, the lowest eigenvalue of the elastic constants, which counts a shear's constant twice, is −45.7 GPa, and still −3.6 GPa with the vibrations and strains stiffened by their likely error, so in this method the structure is mechanically unstable. The lowest eigenvalue belongs to a strain in the proportions ε₄ = 1, ε₆ = −0.2, with x along a and y in the plane of a and b. What the strained cells gave in r²SCAN+rVV10 follows. Those numbers are for a cell that is held in this shape, and don't count as results. Elastic constants, with the atoms free and no field: C₁₁ = 42.8, C₁₂ = 14.4, C₁₃ = 14.0, C₂₂ = 49.4, C₂₃ = 18.9, C₃₃ = 87.4, C₄₄ = −22.1, C₅₅ = 34.5, C₆₆ = 12.0, C₁₅ = −10.5, C₂₅ = −1.3, C₃₅ = 3.2 and C₄₆ = 5.3 GPa. Piezoelectric stress coefficients, with x along a and y in the plane of a and b: e₁₄ = 0.62, e₁₆ = −0.02, e₂₁ = −0.34, e₂₂ = 0.98, e₂₃ = 0.18, e₂₅ = 0.05, e₃₄ = 0.36 and e₃₆ = −0.12 C/m²."]}, "run_times": {"this_property": ["r²SCAN+rVV10 finite-difference Γ-point phonons with their ground state (18 atoms, 45 k-points): 3.1 min on 16 vCPUs (AMD EPYC).", "r²SCAN DFPT permittivity and Born charges with their ground state (18 atoms, 45 k-points, further k-points of its own for the field's response): 13 s on 16 vCPUs (AMD EPYC).", "r²SCAN+rVV10 single point with Berry-phase polarisation, 5 runs (18 atoms, 80 k-points): 18 to 24 s each on 4 vCPUs (AMD EPYC), summing to 1.7 min.", "r²SCAN+rVV10 single point with Berry-phase polarisation, 4 runs (18 atoms, 80 k-points): 10 to 15 s each on 16 vCPUs (AMD EPYC), summing to 46 s.", "Together these used 73 vCPU-minutes."]}}